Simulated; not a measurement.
{"formula": "SrCO3", "space_group": "Pnma", "property": "relaxed structure and ground state", "method": {"name": "r²SCANh", "program": "dft", "in_general": "The crystal is relaxed with density functional theory in a plane-wave PAW code, using r²SCANh, a hybrid of r²SCAN with a tenth of exact exchange, with spin. DFT starts from a learned potential's guess (PET-MAD or PET-OMat) where that lies near the starting structure, and from the starting structure too where the guess goes far. A few collinear magnetic orders are tried wherever a moment survives, and the relaxation keeps the starting symmetry unless such an order lowers it. All this is at 0 K, for perfectly ordered crystals, without zero-point energy, spin–orbit coupling, a Hubbard U or long-range dispersion forces. Here r²SCAN relaxes each crystal first and searches its magnetic orders. r²SCANh then relaxes it again on a coarser k-mesh, and its energy is corrected to the usual mesh by the change that r²SCAN shows between the two. That leaves an error of about 2 meV per atom in an insulator, and up to 20 in a metal. Where both functionals give a crystal no moments and a gap of over 0.15 eV, and r²SCAN shows that the coarser mesh displaces its structure, that is corrected in the same way."}, "values": {"volume_Å3_per_atom": 12.86, "density_g_per_cm3": 3.81, "formation_energy_eV_per_atom": -2.475, "band_gap_eV": 6.15, "least_direct_gap_eV": 6.17, "magnetic_order": "none"}, "structure": {"cell": {"a": 5.99, "b": 5.103, "c": 8.413}, "sites": [["Sr", "4c", 0.2435, 0.25, 0.0837], ["C", "4c", 0.0865, 0.25, 0.7415], ["O", "4c", 0.0957, 0.25, 0.5894], ["O", "8d", 0.087, 0.0324, 0.8181]], "relaxed_in": "r²SCANh", "starting_structure": "a measured one from the Crystallography Open Database", "before_relaxation": {"space_group": "Pnma", "cell": {"a": 6.02, "b": 5.093, "c": 8.376}, "sites": [["Sr", "4c", 0.2417, 0.25, 0.0841], ["C", "4c", 0.08, 0.25, 0.742], ["O", "4c", 0.095, 0.25, 0.587], ["O", "8d", 0.088, 0.031, 0.819]]}}, "measured": ["Measured at an unlisted temperature: a = 6.020 Å, b = 5.093 Å and c = 8.376 Å (Pannhorst and Löhn, Zeitschrift für Kristallographie 131, 455, 1970; COD 9008198). The relaxed volume is 0.1% larger. In the measured cell, the relaxed fractional coordinates put every atom within 0.04 Å of its measured place."], "notes_on_the_results": {"notes": ["Relaxed SrCO₃: space group Pnma, 20 atoms in the primitive cell, 12.86 Å³ per atom, 3.81 g/cm³", "Neighbours: Sr has 9 O at 2.56 to 2.73 Å. C has 3 O at 1.28 Å. O1 has 1 C at 1.28 Å and 3 Sr (1 at 2.56 and 2 at 2.73 Å). O2 has 1 C at 1.28 Å and 3 Sr (1 at 2.58, 1 at 2.65 and 1 at 2.67 Å). The shortest Sr–C distance is 3.03 Å.", "Formation energy: −2.475 eV per atom, from fcc Sr (space group Fm-3m, ferromagnetic in the lowest state that our search found in r²SCANh, unlike the real metal; the moments lower it by about 15 meV per atom), graphite (space group P6_3/mmc) and O₂ molecules.", "Magnetism: no moments.", "r²SCAN had relaxed the crystal to 12.91 Å³ per atom.", "Band gap (r²SCANh): 6.15 eV, indirect, from the zone-boundary point k = (0.5, 0, 0) to Γ. The least direct gap is 6.17 eV, at Γ. On this structure r²SCAN's gap is 5.17 eV, and its least direct gap is 5.18 eV. Here k is in the reciprocal axes of the conventional cell."]}, "run_times": {"this_calculation": ["r²SCAN single point, 4 runs (20 atoms): from 7 s (18 k-points) to 12 s (160 k-points) on 4 vCPUs, summing to 39 s.", "r²SCAN relaxation (20 atoms, 36 k-points, 5 steps): 11 s on 4 vCPUs (Intel Xeon).", "r²SCANh relaxation (20 atoms, 18 k-points, 5 steps): 22 s on 16 vCPUs (AMD EPYC).", "r²SCAN single point with band energies (20 atoms, 36 k-points, bands at 71 k-points): 7 s on 16 vCPUs (AMD EPYC).", "r²SCAN single point with band energies (20 atoms, 36 k-points, bands at 15 k-points): 7 s on 4 vCPUs (AMD EPYC).", "r²SCANh single point with band energies (20 atoms, 24 k-points, bands at 1 k-point): 11 s on 16 vCPUs (AMD EPYC).", "Together these used 14 vCPU-minutes."]}}